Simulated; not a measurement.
{"formula": "ErAl2", "space_group": "Fd-3m", "property": "surface energy and work function", "of": {"face": "(1 1 1)", "terminations": ["half a plane of Er, with Al at 0.56 Å beneath it as cut", "half a plane of Er, with 3 Al at 1.68 Å beneath it as cut"]}, "method": {"name": "r²SCAN on a slab", "program": "our DFT code", "known_error": "In our r²SCAN tests, work functions were 0.2 eV too low on average and up to 0.7 (37 faces of 16 crystals), and five elements' mean surface energies within 21% of measurement; compounds' are untested."}, "notes": ["The surface stress is rough: in our test on one face of a metal, it went from 0.8 to 1.9 N/m with the mesh and the thickness.", "The cut leaves half of one plane on each side, and a face that ends in a whole plane can have very different values.", "The cut breaks 34.3 Er–Al (3.23 Å), 11.4 Al–Al (2.75 Å) and 7.6 Er–Er (3.37 Å) bonds per nm², for the two new faces together.", "The slab's two sides differ, so its energy and stress are their means, and any pair of numbers is in the order of the terminations.", "The slab is bare and stoichiometric. A learned potential (PET-OMat) chose its cut and starting positions, from which r²SCAN relaxed it, with its middle held. A reconstruction may have been missed, and no other thickness was tried.", "The remaining notes are on the crystal's structure and ground state.", "Er is calculated as trivalent, with its 4f electrons held in the core, so their moment and levels are left out. Its PAW file is pslibrary's, regenerated with an added f projector that was set by agreement with VASP."], "caution": "The crystal's structure or ground state is in some doubt; see the notes after the results.", "values": {"mean_surface_energy_J_per_m2": 1.53, "work_function_eV": [3.63, 2.74], "mean_tensile_surface_stress_averaged_over_directions_N_per_m": 1.7, "outer_atoms_move_out_from_slab_middle_A": [{"Er": -0.12}, {"Er": -0.24}]}, "structure": {"origin_choice": 2, "cell": {"a": 7.78}, "sites": [["Er", "8a", 0.125, 0.125, 0.125], ["Al", "16d", 0.5, 0.5, 0.5]], "relaxed_in": "r²SCAN", "starting_structure": "a calculated one from the Materials Project", "slab": {"atoms": 36, "thickness_A": 13.5, "surface_cell": {"a": 5.5, "b": 9.53, "gamma": 90.0}}}, "ground_state": {"method": "r²SCAN", "program": "our DFT code", "energy_above_hull_meV_per_atom": 0, "magnetic_order_without_4f_moments": "none"}, "notes_on_the_results": {"notes": ["Another cut of this face gives 1.43 J/m², as the mean of its two sides.", "The remaining notes are on the crystal's structure and ground state.", "Learned potentials relaxed some other structures of this formula and put them higher, and DFT didn't calculate them, so one may still be lower."]}, "run_times": {"this_property": ["The learned potential PET-OMat, first guess at the structure, which DFT may not use (6 atoms): 10 s on 4 vCPUs (AMD EPYC).", "The learned potential PET-OMat, screening and relaxations of candidate slabs, 3 runs (at most 112 atoms): from 33 s (1 face) to 1.8 min (7 faces) on 16 vCPUs (AMD EPYC), summing to 3.0 min.", "Our DFT code, r²SCAN relaxation in a fixed cell, 6 runs (cell with vacuum): from 16 s (18 atoms, 49 k-points, 4 steps) to 87 s (36 atoms, 28 k-points, 4 steps) on 16 vCPUs (Intel Xeon), summing to 4.9 min.", "Our DFT code, r²SCAN single point, 8 runs: from 13 s (18 atoms, 100 k-points, cell with vacuum) to 2.0 min (36 atoms, 60 k-points, cell with vacuum) on 16 vCPUs (Intel Xeon), summing to 6.7 min.", "Our DFT code, r²SCAN single point, 3 runs (6 atoms): from 48 s (1,700 k-points) to 77 s (1,680 k-points) on 4 vCPUs (Intel Xeon), summing to 3.0 min.", "Together these used 4.1 vCPU-hours.", "These runs were for 6 cuts of its faces together."]}}